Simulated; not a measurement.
{"formula": "Sc4TaCo5", "space_group": "P4/mmm", "property": "Bader charges", "method": {"name": "r²SCAN, with Bader's analysis of the density", "program": "our DFT code", "known_error": "In our tests on over 100 crystals, our DFT code's and VASP's mean charges of an element differed by 0.01 e in the median, and by about 0.3 e at most, in perchlorates, where our DFT code's match a calculation with all the electrons."}, "notes": ["Sites are numbered by element in the order of the structure's list, and are given only where an element's atoms differ by 0.05 e or more.", "A Bader charge is not an oxidation state: in a salt it's usually smaller, and in an alloy it also counts how the atoms share the space.", "Our own script averages the atoms' charges, and gives any maximum of the density on a bond between two like atoms of a non-metal or metalloid to those atoms.", "Electrons between the atoms, as in an electride, count as an atom's unless the density has a maximum there.", "The values leave out spin–orbit coupling.", "The remaining notes are on the crystal's structure and ground state.", "r²SCAN puts the magnetic metals Cr, Fe and Co too low in energy beside many of their compounds, so one that has been made can seem unstable, most of all where that element is among its competing phases.", "r²SCAN can give a metal moments that are too large, or that the real one lacks, and can choose the wrong order."], "caution": "The crystal's structure or ground state is in some doubt; see the notes after the results.", "structure": {"cell": {"a": 3.119, "c": 15.793}, "sites": [["Sc", "2g", 0, 0, 0.2017], ["Sc", "2g", 0, 0, 0.4004], ["Ta", "1a", 0, 0, 0], ["Co", "1d", 0.5, 0.5, 0.5], ["Co", "2h", 0.5, 0.5, 0.0881], ["Co", "2h", 0.5, 0.5, 0.2979]], "relaxed_in": "r²SCAN", "starting_structure": "a calculated one from the Alexandria database"}, "values": {"mean_charges_e": {"Sc": 1.44, "Ta": 0.95, "Co": -1.34}, "charges_of_unlike_sites_e": {"Co1": -1.45, "Co2": -1.14, "Co3": -1.48}, "mean_basin_volumes_Å3": {"Sc": 10.8, "Ta": 14.9, "Co": 19.1}}, "ground_state": {"method": "r²SCAN", "program": "our DFT code", "energy_above_hull_meV_per_atom": 16, "magnetic_order": "antiferromagnetic", "kind_of_order_is_decided_in_this_method": false}, "notes_on_the_results": {"notes": ["The remaining notes are on the crystal's structure and ground state.", "The magnetic order is undecided, since the lowest states are too close to rank with confidence."]}, "run_times": {"this_property": ["Our DFT code, r²SCAN single point with Bader charges (20 atoms, 288 k-points, spin-polarised): 62 s on 16 vCPUs (AMD EPYC)."]}}